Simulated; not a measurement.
{"reaction": "Ga(iPr)3 + H2O → Ga(iPr)2(OH) + C3H8", "what": "Exchange of iPr in triisopropylgallium with H2O, in the gas", "ligands": {"iPr": "isopropyl", "OH": "hydroxo"}, "about": "Each species is calculated as one uncharged molecule in vacuum, in its lowest form found, whatever its form in a real solid, liquid or vapour. Molecules are chosen to fill series, and some have never been made.", "series": ["Exchange of X in GaX3 with H2O, in the gas", "Exchange of iPr in Ga(iPr)3 with a co-reactant, in the gas"], "method": {"program": "The DFT code, in Gaussian basis sets, with all electrons and scalar relativity (X2C).", "structures": "Shapes, conformers and spins were searched with the learned potential OrbMol-v2. The lowest few of each spin were then relaxed in PBE0-D3(BJ), which also gave the harmonic vibrations. That used x2c-TZVPPall on C and H, and the energies' basis on other atoms.", "energies": "Single points on those structures, each with a search for lower electronic states, in x2c-TZVPPall (quadruple zeta from K on) with added diffuse functions, and with no counterpoise correction. Open shells are unrestricted, and so is a singlet where that lowers it. Each species has the spin that is lowest in ωB97M-V, which is the main method. ωB97M(2) is a double hybrid.", "CCSD(T)": "On restricted Hartree–Fock orbitals, in x2c-TZVPPall, plus MP2's change on going to x2c-QZVPPall with added diffuse functions. Hf to Hg instead have cc-pwCVTZ-PP and cc-pwCVQZ-PP, with core potentials. The valence is correlated, with any shells just under it, and the rest is frozen. It isn't extrapolated to a complete basis.", "thermal_terms": "An ideal gas at 1 bar, of rigid rotors with PBE0-D3(BJ)'s unscaled harmonic vibrations. The entropy of modes under about 100 cm⁻¹ is damped by Grimme's formula. Only one conformer counts, so entropies and free energies of floppy molecules are rough. All the methods share these terms, and the spin–orbit shift.", "charges_and_bond_orders": "Intrinsic charges and spin populations come from the DFT code's own form of intrinsic atomic orbitals, and bond orders are Wiberg–Mayer indices in similar orbitals.", "spin_orbit_coupling": "Only degenerate radicals' first-order lowering is counted, from their PBE0 orbitals, or for a free atom from the DFT code's built-in PBE atom."}, "check_against_measurements": "This reaction counts as unchecked, as the check had too few cases like it. On 30 measured exchange enthalpies (nearly all the mean, per ligand, of replacing all of a centre's halides, methyls or hydrides with HF or water), ωB97M-V is off by a mean of 5 kJ/mol (11%), and passes the marks that were set beforehand.", "check_of_the_search": "Of 139 random reactions that were searched again, with 2.5 times the effort and other random starts, 0 of 263 species and 2 of 32 saddles came out over 4 kJ/mol lower. The largest fall in a barrier was 41 kJ/mol (13%). The reaction enthalpies moved by a mean of 0.1 kJ/mol (0.04%). That leaves out 1 whose repeat hadn't ended.", "products_less_reactants": {"enthalpy_at_298_K_kJ_per_mol": {"ωB97M-V": -94.6, "PBE0-D3(BJ)": -91.9, "r²SCAN-D4": -102.8, "ωB97M(2)": -98.5, "CCSD(T)": -94.3}, "agreement": "The 5 values agree on its sign. They span 11 kJ/mol, or 12% of ωB97M-V's.", "its_parts_kJ_per_mol": {"ωB97M-V electronic energy": -98.4, "spin–orbit shift": 0.0, "PBE0-D3(BJ) zero-point energy": 8.7, "heating to 298 K": -4.9}, "PBE0-D3(BJ)_entropy_at_298_K_J_per_mol_K": 25, "ωB97M-V_Gibbs_energy_at_1_bar_kJ_per_mol": {"298 K": -102, "500 K": -109, "700 K": -115}, "D3(BJ)_dispersion's_part_of_PBE0's_value_kJ_per_mol": 12.2}, "barrier": {"path": "One step, in the reactant's spin, in which one molecule of the co-reactant binds to the centre, and passes a hydrogen to the leaving ligand's donor atom. No other mechanism was searched, and one may be faster. Any complex of the two reactants isn't calculated here. Where a Lewis acid meets a base such as NH3 or H2O, the barrier from their complex can be higher by 100 kJ/mol or more.", "search": "It's the lowest found in 32 tries with the learned potential OrbMol-v2, refined in PBE0-D3(BJ). Only the potential's own saddle, which lies close by, was followed downhill to both sides.", "check_against_measurements": "This kind of step is unchecked, as the check had no such case. A check on 9 measured activation energies (of β-hydride elimination from alkyls of B, Al and Ga, and of the decay of SiH4, Si2H6 and GeH4) missed its marks, as only 5 gave a saddle in PBE0. With ωB97M-V added for such saddles, 9 of the same cases give one, and ωB97M-V is off by a mean of 10 kJ/mol (6.3%), and most on Si2H6, whose saddle lies under its products. Its changes between like molecules are 83% off, and too few are clear for a verdict.", "from_the_separate_reactants_to_the_saddle_without_tunnelling": {"enthalpy_at_298_K_kJ_per_mol": {"ωB97M-V": 38.7, "PBE0-D3(BJ)": 30.2, "r²SCAN-D4": 18.6, "ωB97M(2)": 39.8, "CCSD(T)": 41.5}, "agreement": "The 5 values agree on its sign. They span 23 kJ/mol, or 59% of ωB97M-V's.", "its_parts_kJ_per_mol": {"ωB97M-V electronic energy": 44.4, "spin–orbit shift": 0.0, "PBE0-D3(BJ) zero-point energy": 0.1, "heating to 298 K": -5.8}, "PBE0-D3(BJ)_entropy_at_298_K_J_per_mol_K": -154, "ωB97M-V_Gibbs_energy_at_1_bar_kJ_per_mol": {"298 K": 85, "500 K": 116, "700 K": 146}, "D3(BJ)_dispersion's_part_of_PBE0's_value_kJ_per_mol": -10.3}, "saddle_in_PBE0-D3(BJ)": {"imaginary_wavenumber_cm⁻¹": 1312, "breaking": [{"bond": "O–H", "length_Å": 1.208, "order": 0.42}, {"bond": "Ga–C", "length_Å": 2.225, "order": 0.42}], "forming": [{"bond": "C–H", "length_Å": 1.459, "order": 0.33}, {"bond": "Ga–O", "length_Å": 2.034, "order": 0.42}], "moving_hydrogen's_intrinsic_charge_e": 0.32, "centre's_intrinsic_charge_e": 0.88, "atoms_Å": "Ga 0.000 0.000 0.000; C -1.971 -2.122 1.450; C -1.180 -0.841 1.688; C -1.757 -0.011 2.832; H -1.511 -2.746 0.681; H -2.988 -1.899 1.116; H -2.053 -2.723 2.362; H -0.166 -1.141 2.004; H -2.765 0.343 2.595; H -1.832 -0.594 3.756; H -1.146 0.868 3.046; C 0.979 -0.892 -2.557; C 0.475 -1.459 -1.235; C 1.495 -2.407 -0.615; H 0.239 -0.247 -3.036; H 1.891 -0.303 -2.420; H 1.221 -1.693 -3.265; H -0.450 -2.012 -1.426; H 2.430 -1.891 -0.376; H 1.129 -2.864 0.308; H 1.749 -3.221 -1.303; C 1.917 1.160 1.842; C 1.104 1.528 0.605; C 0.292 2.796 0.832; H 2.548 0.283 1.677; H 2.574 1.983 2.144; H 1.271 0.938 2.697; H 1.806 1.717 -0.215; H -0.455 2.663 1.620; H -0.233 3.117 -0.072; H 0.934 3.629 1.142; O -1.900 0.599 -0.413; H -1.717 -0.016 0.611; H -2.070 1.521 -0.210"}}, "rates": {"method": "Transition-state theory for this one path, with no tunnelling or recrossing, for a free precursor molecule in 100 Pa of the co-reactant. It's capped where the step or its reverse would outrun the collisions of hard spheres 5 Å across. Where the two bind by over about 90 kJ/mol, most of the precursor can be held as their complex, and reacts more slowly than this. It's the forward rate alone, in the high-pressure limit, so a small molecule at a reactor's pressure can be far slower, and a surface far faster. The rates aren't checked against measurements, and an error of 10 kJ/mol changes one 8-fold at 300 °C. The methods share their entropies, whose error can be tenfold too, and isn't in the spread.", "200 °C": {"log10_of_the_rate_per_s": {"ωB97M-V": -2.3, "PBE0-D3(BJ)": -1.4, "r²SCAN-D4": -0.1, "ωB97M(2)": -2.5, "CCSD(T)": -2.6}, "spread_across_methods_in_powers_of_ten": 2.5, "in_ωB97M-V": {"set_by": "the saddle", "ΔH_kJ_per_mol": 39, "log10_of_the_prefactor_of_exp(−ΔH/RT)_per_s": 1.9}}, "300 °C": {"log10_of_the_rate_per_s": {"ωB97M-V": -1.5, "PBE0-D3(BJ)": -0.7, "r²SCAN-D4": 0.3, "ωB97M(2)": -1.6, "CCSD(T)": -1.8}, "spread_across_methods_in_powers_of_ten": 2.1, "in_ωB97M-V": {"set_by": "the saddle", "ΔH_kJ_per_mol": 39, "log10_of_the_prefactor_of_exp(−ΔH/RT)_per_s": 2.1}}, "400 °C": {"log10_of_the_rate_per_s": {"ωB97M-V": -0.9, "PBE0-D3(BJ)": -0.2, "r²SCAN-D4": 0.7, "ωB97M(2)": -1.0, "CCSD(T)": -1.1}, "spread_across_methods_in_powers_of_ten": 1.8, "in_ωB97M-V": {"set_by": "the saddle", "ΔH_kJ_per_mol": 40, "log10_of_the_prefactor_of_exp(−ΔH/RT)_per_s": 2.2}}}, "species": [{"species": "Ga(iPr)3", "name": "triisopropylgallium", "formula": "C9H21Ga", "spin": "singlet", "starts_relaxed": {"by the learned potential": 40, "by DFT, until clearly higher": 2}, "in_PBE0-D3(BJ)": {"bonds_to_the_centre": [{"ligand": "iPr", "count": 3, "distances_Å": {"Ga–C": 1.987}, "bond_order": 0.83, "relaxed_force_constant_N_per_m": 206, "ligand's_intrinsic_charge_e": -0.28}], "angles_degrees": {"C–Ga–C": [120]}, "centre's_charge_e": {"intrinsic": 0.83, "Bader": 1.26}, "dipole_moment_D": 0.34, "highest_filled_level_eV": -6.44, "orbital_gap_eV": 5.68, "zero_point_energy_kJ_per_mol": 730.8, "entropy_at_298_K_J_per_mol_K": 516, "strongest_harmonic_infrared_bands_[cm⁻¹,km/mol]": [[541, 77], [1494, 43], [3010, 346], [3073, 228], [3100, 179]], "atoms_Å": "Ga 0.000 0.000 0.000; C -1.049 0.108 2.748; C -1.112 -0.727 1.478; C -0.686 -2.171 1.747; H -1.403 1.130 2.590; H -0.027 0.178 3.131; H -1.661 -0.329 3.547; H -2.147 -0.747 1.118; H 0.353 -2.229 2.086; H -1.299 -2.625 2.535; H -0.776 -2.804 0.861; C 0.890 -1.678 -2.147; C -0.237 -0.690 -1.848; C -1.600 -1.323 -2.090; H 1.880 -1.228 -2.035; H 0.850 -2.549 -1.486; H 0.820 -2.060 -3.173; H -0.120 0.165 -2.524; H -1.775 -2.167 -1.417; H -2.418 -0.616 -1.939; H -1.686 -1.708 -3.114; C 2.016 1.983 -0.820; C 1.499 1.240 0.404; C 2.619 0.448 1.079; H 1.246 2.603 -1.284; H 2.855 2.642 -0.565; H 2.377 1.291 -1.586; H 1.123 1.972 1.129; H 3.025 -0.323 0.417; H 2.285 -0.049 1.994; H 3.457 1.101 1.352"}}, {"species": "H2O", "name": "water", "formula": "H2O", "smiles": "O", "spin": "singlet"}, {"species": "Ga(iPr)2(OH)", "name": "hydroxodiisopropylgallium", "formula": "C6H15GaO", "spin": "singlet", "starts_relaxed": {"by the learned potential": 32, "by DFT, until clearly higher": 3}, "in_PBE0-D3(BJ)": {"bonds_to_the_centre": [{"ligand": "iPr", "count": 1, "distances_Å": {"Ga–C": 1.98}, "bond_order": 0.82, "relaxed_force_constant_N_per_m": 210, "ligand's_intrinsic_charge_e": -0.27}, {"ligand": "iPr", "count": 1, "distances_Å": {"Ga–C": 1.97}, "bond_order": 0.84, "relaxed_force_constant_N_per_m": 219, "ligand's_intrinsic_charge_e": -0.25}, {"ligand": "OH", "count": 1, "distances_Å": {"Ga–O": 1.8}, "bond_order": 0.89, "relaxed_force_constant_N_per_m": 333, "ligand's_intrinsic_charge_e": -0.45}], "angles_degrees": {"C–Ga–C": [131], "C–Ga–O": [112, 117]}, "centre's_charge_e": {"intrinsic": 0.96, "Bader": 1.42}, "dipole_moment_D": 1.93, "highest_filled_level_eV": -6.76, "orbital_gap_eV": 6.2, "zero_point_energy_kJ_per_mol": 524.6, "entropy_at_298_K_J_per_mol_K": 462, "strongest_harmonic_infrared_bands_[cm⁻¹,km/mol]": [[658, 108], [808, 122], [3019, 139], [3081, 131], [3105, 80]], "atoms_Å": "Ga 0.000 0.000 0.000; C 1.158 -2.666 -0.288; C -0.053 -1.847 -0.712; C -1.357 -2.540 -0.324; H 1.201 -2.783 0.799; H 1.122 -3.675 -0.714; H 2.099 -2.212 -0.608; H -0.039 -1.742 -1.803; H -2.237 -1.991 -0.668; H -1.409 -3.546 -0.755; H -1.445 -2.656 0.760; C -1.352 2.355 1.011; C -1.211 1.531 -0.264; C -2.567 1.129 -0.833; H -1.871 1.793 1.793; H -0.382 2.652 1.413; H -1.938 3.262 0.827; H -0.697 2.150 -1.011; H -2.478 0.567 -1.767; H -3.127 0.506 -0.130; H -3.184 2.010 -1.039; O 1.370 0.419 1.089; H 1.992 -0.295 1.230"}}, {"species": "C3H8", "name": "propane", "formula": "C3H8", "smiles": "CCC", "spin": "singlet"}], "run_times": ["search over shapes, conformers and spins, with the learned potential OrbMol-v2, 4 runs (3 to 31 atoms): 13 to 309 s each on 4 vCPUs (AMD EPYC).", "PBE0-D3(BJ) relaxations and vibrations, in the DFT code (31 atoms): 220 s on 16 vCPUs (AMD EPYC).", "single points in four functionals, with PBE0's charges and bond orders, in the DFT code, 2 runs (31 to 34 atoms): 136 to 163 s each on 16 vCPUs (AMD EPYC).", "PBE0-D3(BJ) relaxations and vibrations, in the DFT code, 2 runs (3 to 11 atoms): 7 to 12 s each on 4 vCPUs (AMD EPYC).", "single points in four functionals, with PBE0's charges and bond orders, in the DFT code, 2 runs (3 to 11 atoms): 13 to 34 s each on 4 vCPUs (AMD EPYC).", "PBE0-D3(BJ) relaxations and vibrations, in the DFT code (23 atoms): 438 s on 8 vCPUs (AMD EPYC).", "single points in four functionals, with PBE0's charges and bond orders, in the DFT code (23 atoms): 157 s on 8 vCPUs (AMD EPYC).", "CCSD(T) in a triple-zeta basis, and MP2 in a quadruple-zeta one, in the DFT code, 2 runs (31 to 34 atoms): 43 to 76 s each on one H200.", "CCSD(T) in a triple-zeta basis, and MP2 in a quadruple-zeta one, in the DFT code (3 atoms): 3 s on 4 vCPUs (AMD EPYC).", "CCSD(T) in a triple-zeta basis, and MP2 in a quadruple-zeta one, in the DFT code (23 atoms): 368 s on 32 vCPUs (AMD EPYC).", "CCSD(T) in a triple-zeta basis, and MP2 in a quadruple-zeta one, in the DFT code (11 atoms): 12 s on 8 vCPUs (AMD EPYC).", "search for the saddle point, with the learned potential OrbMol-v2 (34 atoms): 881 s on 4 vCPUs (AMD EPYC).", "PBE0-D3(BJ) saddle search and vibrations, in the DFT code (34 atoms): 166 s on 16 vCPUs (AMD EPYC)."]}